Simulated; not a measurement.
{"formula": "Gd2CBr", "space_group": "P6_3/mmc", "property": "phonon spectrum", "method": {"name": "harmonic phonons by finite displacements in r²SCAN", "program": "The DFT code for the forces and phonopy 4.13 for the interpolation, with our own scripts for the force constants and sums", "known_error": "In our tests on crystals that r²SCAN makes magnetic metals, the highest optical frequency at Γ, without any longitudinal shift, was typically 4% from the measured one and at worst 19% (12 crystals), but it gave a stable ferromagnet (hcp Co) a large imaginary mode in two programs."}, "notes": ["The force constants are from frozen waves at 8 distinct wavevectors, on a superlattice that is at least 14 Å across.", "The electrons are smeared by 0.15 eV, which weakens any anomaly that comes from the Fermi surface.", "The sums over the modes are given whether or not the crystal survives to each temperature, and leave out anharmonicity, thermal expansion, the electrons' part and the spins' part.", "The k-points can move a metal's low modes far: in our tests a denser mesh raised one by half in one metal, and made a large imaginary one real in another.", "An instability that the Fermi surface causes between the calculated wavevectors could be missed, as could a weak one to a uniform strain.", "The Debye temperature is that of a Debye spectrum with the same mean frequency, and can lie far from the usual one, which rests on the sound waves.", "The dispersion's lines are in the reciprocal axes of the conventional cell, and run from Γ up to the wave that doubles the primitive cell. A point with * is interpolated, which is least sure for the lowest branches, and can make a real mode imaginary.", "The remaining notes are on the crystal's structure and ground state.", "r²SCAN can choose the wrong magnetic order in a metal."], "values": {"has_imaginary_modes": false, "highest_frequency_cm-1": 421, "optical_frequencies_at_gamma_cm-1": [39, 39, 71, 75, 75, 90, 90, 107, 107, 111, 111, 114, 129, 168, 175, 377, 378, 378, 378, 378, 385], "frequencies_at_zone_boundary_cm-1": {"A": [26, 26, 26, 26, 45, 45, 83, 83, 83, 83, 109, 109, 109, 109, 125, 125, 171, 171, 378, 378, 378, 378, 383, 383], "M": [90, 94, 94, 98, 106, 108, 108, 110, 110, 114, 115, 120, 127, 137, 144, 152, 152, 157, 334, 334, 377, 378, 416, 421], "L": [91, 91, 99, 99, 102, 102, 109, 109, 114, 114, 118, 118, 131, 131, 149, 149, 155, 155, 334, 334, 377, 377, 418, 418]}, "dispersion_cm-1": {"(ζ, 0, 0)": {"ζ = 0": [0, 0, 0, 39, 39, 71, 75, 75, 90, 90, 107, 107, 111, 111, 114, 129, 168, 175, 377, 378, 378, 378, 378, 385], "ζ = 1/8*": [29, 32, 49, 52, 58, 60, 79, 93, 94, 99, 108, 111, 112, 114, 120, 129, 166, 171, 374, 378, 379, 379, 388, 389], "ζ = 1/4": [60, 60, 66, 70, 86, 87, 94, 98, 111, 113, 115, 115, 115, 118, 133, 134, 160, 163, 361, 362, 380, 381, 405, 407], "ζ = 3/8*": [81, 86, 87, 90, 93, 103, 104, 111, 112, 115, 116, 120, 124, 134, 142, 144, 154, 158, 343, 343, 378, 379, 415, 417], "ζ = 1/2": [90, 94, 94, 98, 106, 108, 108, 110, 110, 114, 115, 120, 127, 137, 144, 152, 152, 157, 334, 334, 377, 378, 416, 421]}, "(ζ, ζ, 0)": {"ζ = 0": [0, 0, 0, 39, 39, 71, 75, 75, 90, 90, 107, 107, 111, 111, 114, 129, 168, 175, 377, 378, 378, 378, 378, 385], "ζ = 1/6*": [68, 68, 71, 77, 92, 94, 103, 104, 111, 111, 116, 121, 121, 122, 134, 134, 158, 161, 354, 356, 390, 391, 401, 403], "ζ = 1/4": [89, 96, 97, 100, 104, 107, 108, 116, 116, 117, 119, 129, 132, 136, 138, 140, 151, 154, 339, 340, 393, 393, 403, 403], "ζ = 1/3*": [101, 106, 106, 106, 108, 108, 113, 113, 121, 121, 123, 127, 137, 137, 143, 143, 146, 146, 335, 337, 397, 397, 397, 397], "ζ = 1/2": [90, 94, 94, 98, 106, 108, 108, 110, 110, 114, 115, 120, 127, 137, 144, 152, 152, 157, 334, 334, 377, 378, 416, 421]}, "(0, 0, ζ)": {"ζ = 0": [0, 0, 0, 39, 39, 71, 75, 75, 90, 90, 107, 107, 111, 111, 114, 129, 168, 175, 377, 378, 378, 378, 378, 385], "ζ = 1/8*": [7, 7, 12, 38, 38, 68, 76, 76, 90, 90, 107, 107, 111, 111, 115, 129, 169, 175, 378, 378, 378, 378, 378, 384], "ζ = 1/4*": [13, 13, 23, 35, 35, 62, 78, 78, 88, 88, 108, 108, 110, 110, 118, 128, 169, 174, 378, 378, 378, 378, 379, 384], "ζ = 3/8*": [20, 20, 31, 31, 34, 54, 81, 81, 86, 86, 108, 108, 110, 110, 122, 127, 170, 173, 378, 378, 378, 378, 381, 384], "ζ = 1/2": [26, 26, 26, 26, 45, 45, 83, 83, 83, 83, 109, 109, 109, 109, 125, 125, 171, 171, 378, 378, 378, 378, 383, 383]}}, "density_of_states": {"bin_width_cm-1": 25, "percent_of_modes": [0, 2, 5, 15, 31, 14, 8, 0, 0, 0, 0, 0, 0, 5, 3, 10, 7]}, "mean_frequency_cm-1": 179, "mean_frequency_by_element_cm-1": {"Gd": 115, "C": 375, "Br": 111}, "debye_temperature_of_the_mean_frequency_K": 343, "widest_gap_cm-1": 159, "branch_groups": [{"branches": 18, "range_cm-1": [0, 175], "kinetic_energy_percent": {"Gd": 66, "Br": 33}}, {"branches": 6, "range_cm-1": [334, 421], "kinetic_energy_percent": {"C": 98}}], "zero_point_energy_meV_per_atom": 33.3, "vibrational_free_energy_meV_per_atom": {"50 K": 33, "100 K": 28, "200 K": 8, "298 K": -23, "600 K": -159, "1000 K": -399}, "vibrational_entropy_J_per_K_mol_atoms": {"50 K": 4.1, "100 K": 12.7, "200 K": 25.6, "298 K": 34.4, "600 K": 51.1, "1000 K": 63.7}, "isochoric_heat_capacity_J_per_K_mol_atoms": {"50 K": 8.6, "100 K": 15.8, "200 K": 21.1, "298 K": 23.0, "600 K": 24.4, "1000 K": 24.7}, "isochoric_specific_heat_at_298_K_J_per_g_K": 0.226, "mean_on_site_force_constant_N_per_m": {"Gd": 137, "C": 101, "Br": 60}, "rms_displacement_along_one_axis_at_298_K_Å": {"Gd": 0.074, "C": 0.088, "Br": 0.095}, "rms_displacement_along_one_axis_at_0_K_Å": {"Gd": 0.033, "C": 0.063, "Br": 0.045}, "rms_displacement_by_axis_at_298_K_Å": {"Gd": {"c": 0.072, "perpendicular to c": 0.076}, "C": {"c": 0.095, "perpendicular to c": 0.085}, "Br": {"c": 0.093, "perpendicular to c": 0.096}}}, "structure": {"cell": {"a": 3.733, "c": 14.295}, "sites": [["Gd", "4f", "1/3", "2/3", 0.5899], ["C", "2a", 0, 0, 0], ["Br", "2c", "1/3", "2/3", 0.25]], "relaxed_in": "r²SCAN", "starting_structure": "a calculated one from the Materials Project"}, "ground_state": {"method": "r²SCAN", "program": "dft", "energy_above_hull_meV_per_atom": 0, "magnetic_order": "ferromagnetic"}, "notes_on_the_results": {"notes": ["The zone's boundary is listed only where a wave doubles the cell. The softest mode there has 83% of its kinetic energy on Gd and 14% on Br, and moves the atoms mostly perpendicular to c.", "The forces are those of its calculated ferromagnetic order at 0 K."]}, "run_times": {"this_property": ["r²SCAN single point (8 atoms, 768 k-points, spin-polarised): 52 s on 4 vCPUs (Intel Xeon).", "r²SCAN single point, 32 runs (spin-polarised): from 95 s (8 atoms, 768 k-points) to 12 min (32 atoms, 192 k-points) on 16 vCPUs (Intel Xeon), summing to 3.4 h.", "phonopy, phonon spectrum and thermal properties from given force constants (8 atoms): 1 s on 4 vCPUs (AMD EPYC).", "phonopy, phonon density of states from given force constants (8 atoms): 1 s on 4 vCPUs (AMD EPYC).", "phonopy, phonon dispersion from given force constants (8 atoms): 1 s on 4 vCPUs (AMD EPYC).", "Together these used 55 vCPU-hours."]}}